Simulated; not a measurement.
{"series": "Ions by the loss of PF3 from Cr(PF3)ₙ, in the gas", "what_changes": "the number of PF3 ligands, n", "about": "These values are gathered from the members' own records, and the series may have further members that aren't given here. A pair of members is compared in the methods that have both. The methods disagree on it if two put it in opposite orders, each by more than any stated margin, and it's otherwise too close to tell if one is within that margin. Signs are counted likewise. A percentage is null where the mean size is within the margin. Agreement between methods doesn't show that they're right.", "quantities": [{"quantity": "the threshold at 0 K of dissociative attachment, with the electron on what is lost, in eV", "methods_and_checks": ["A threshold is the least energy that an electron has to bring for the parts at rest, with no barrier or resonance calculated, and a negative one means that the step gives out energy. Single points in PySCF, in a triple-zeta basis with diffuse functions (quadruple zeta for CCSD(T)), on ωB97X-D3(BJ) structures, with a shared spin–orbit shift and, unless the value is vertical, zero-point energy. A member may never have been made. Each ion has the lowest form that any start reached. Other isomers weren't searched for, and may lie lower. Thresholds of attachment aren't checked against measurements."], "members": [{"member": "e⁻ + Cr(PF3) → Cr + PF3⁻", "ωB97M-V": 0.34, "PBE0-D3(BJ)": 0.32, "r²SCAN-D4": 0.38, "B2GP-PLYP-D3(BJ)": 0.42, "CCSD(T)": 0.48}, {"member": "e⁻ + Cr(PF3)2 → Cr(PF3) + PF3⁻", "note": "In the reference determinant of B2GP-PLYP-D3(BJ), Cr(PF3)2 is a mixture of spins (⟨S²⟩ is 6.56, against 6.00 for a pure quintet), which makes B2GP-PLYP-D3(BJ) less sure.", "ωB97M-V": 0.67, "PBE0-D3(BJ)": 0.53, "r²SCAN-D4": 0.64, "B2GP-PLYP-D3(BJ)": 0.58}, {"member": "e⁻ + Cr(PF3)3 → Cr(PF3)2 + PF3⁻", "note": "The methods disagree on the spin of Cr(PF3)3: the singlet is lower in B2GP-PLYP-D3(BJ), by up to 0.83 eV. The relaxed Cr(PF3)3 is taken as the quintet in every method. In the reference determinant of B2GP-PLYP-D3(BJ), Cr(PF3)2 is a mixture of spins (⟨S²⟩ is 6.56, against 6.00 for a pure quintet), which makes B2GP-PLYP-D3(BJ) less sure.", "ωB97M-V": 1.31, "PBE0-D3(BJ)": 1.38, "r²SCAN-D4": 1.49, "B2GP-PLYP-D3(BJ)": 1.56}], "agreement": {"margin": 0.05, "all methods": {"on_each_member's_sign": {"agree": 3, "disagree": 0}, "on_each_pair's_order": {"agree": 3, "disagree": 0}}, "PBE0-D3(BJ) against ωB97M-V": {"on_each_member's_sign": {"agree": 3, "disagree": 0}, "on_each_pair's_order": {"agree": 3, "disagree": 0}, "mean_difference": -0.03, "mean_absolute_difference_as_percent_of_the_mean_size": 9.9, "mean_absolute_difference_in_changes_between_members_as_percent_of_their_mean_size": 21.6}, "r²SCAN-D4 against ωB97M-V": {"on_each_member's_sign": {"agree": 3, "disagree": 0}, "on_each_pair's_order": {"agree": 3, "disagree": 0}, "mean_difference": 0.0633, "mean_absolute_difference_as_percent_of_the_mean_size": 10.8, "mean_absolute_difference_in_changes_between_members_as_percent_of_their_mean_size": 21.6}, "B2GP-PLYP-D3(BJ) against ωB97M-V": {"on_each_member's_sign": {"agree": 3, "disagree": 0}, "on_each_pair's_order": {"agree": 3, "disagree": 0}, "mean_difference": 0.08, "mean_absolute_difference_as_percent_of_the_mean_size": 18.1, "mean_absolute_difference_in_changes_between_members_as_percent_of_their_mean_size": 35.1}}}, {"quantity": "the threshold at 0 K of dissociative ionisation, in eV", "methods_and_checks": ["A threshold is the least energy that an electron has to bring for the parts at rest, with no barrier or resonance calculated, and a negative one means that the step gives out energy. Single points in PySCF, in a triple-zeta basis with diffuse functions (quadruple zeta for CCSD(T)), on ωB97X-D3(BJ) structures, with a shared spin–orbit shift and, unless the value is vertical, zero-point energy. A member may never have been made. Each ion has the lowest form that any start reached. Other isomers weren't searched for, and may lie lower. The check that follows covers only the members that are marked as within it. On 16 measured thresholds of dissociative ionisation (of halomethanes, three hydrides and three carbonyls), ωB97M-V is off by a mean of 0.25 eV (2.1%), which passes the limit of 3% that was set beforehand, as do its trends."], "members": [{"member": "e⁻ + Cr(PF3) → Cr⁺ + PF3 + 2 e⁻", "ωB97M-V": 6.75, "PBE0-D3(BJ)": 7.18, "r²SCAN-D4": 7.57, "B2GP-PLYP-D3(BJ)": 6.84, "CCSD(T)": 6.82}, {"member": "e⁻ + Cr(PF3)2 → Cr(PF3)⁺ + PF3 + 2 e⁻", "note": "In the reference determinant of B2GP-PLYP-D3(BJ), Cr(PF3)2 is a mixture of spins (⟨S²⟩ is 6.56, against 6.00 for a pure quintet), which makes B2GP-PLYP-D3(BJ) less sure.", "ωB97M-V": 6.25, "PBE0-D3(BJ)": 6.48, "r²SCAN-D4": 6.83, "B2GP-PLYP-D3(BJ)": 6.17}, {"member": "e⁻ + Cr(PF3)3 → Cr(PF3)2⁺ + PF3 + 2 e⁻", "note": "The methods disagree on the spin of Cr(PF3)3: the singlet is lower in B2GP-PLYP-D3(BJ), by up to 0.83 eV. The relaxed Cr(PF3)3 is taken as the quintet in every method.", "ωB97M-V": 6.4, "PBE0-D3(BJ)": 6.69, "r²SCAN-D4": 7.09, "B2GP-PLYP-D3(BJ)": 6.48}], "agreement": {"margin": 0.05, "all methods": {"on_each_member's_sign": {"agree": 3, "disagree": 0}, "on_each_pair's_order": {"agree": 3, "disagree": 0}}, "PBE0-D3(BJ) against ωB97M-V": {"on_each_member's_sign": {"agree": 3, "disagree": 0}, "on_each_pair's_order": {"agree": 3, "disagree": 0}, "mean_difference": 0.317, "mean_absolute_difference_as_percent_of_the_mean_size": 4.9, "mean_absolute_difference_in_changes_between_members_as_percent_of_their_mean_size": 40.0}, "r²SCAN-D4 against ωB97M-V": {"on_each_member's_sign": {"agree": 3, "disagree": 0}, "on_each_pair's_order": {"agree": 3, "disagree": 0}, "mean_difference": 0.697, "mean_absolute_difference_as_percent_of_the_mean_size": 10.8, "mean_absolute_difference_in_changes_between_members_as_percent_of_their_mean_size": 48.0}, "B2GP-PLYP-D3(BJ) against ωB97M-V": {"on_each_member's_sign": {"agree": 3, "disagree": 0}, "on_each_pair's_order": {"agree": 3, "disagree": 0}, "mean_difference": 0.03, "mean_absolute_difference_as_percent_of_the_mean_size": 1.3, "mean_absolute_difference_in_changes_between_members_as_percent_of_their_mean_size": 34.0}}}, {"quantity": "the threshold at 0 K of dissociative attachment, with the electron on what remains, in eV", "methods_and_checks": ["A threshold is the least energy that an electron has to bring for the parts at rest, with no barrier or resonance calculated, and a negative one means that the step gives out energy. Single points in PySCF, in a triple-zeta basis with diffuse functions (quadruple zeta for CCSD(T)), on ωB97X-D3(BJ) structures, with a shared spin–orbit shift and, unless the value is vertical, zero-point energy. A member may never have been made. Each ion has the lowest form that any start reached. Other isomers weren't searched for, and may lie lower. Thresholds of attachment aren't checked against measurements."], "members": [{"member": "e⁻ + Cr(PF3) → Cr⁻ + PF3", "ωB97M-V": -0.58, "PBE0-D3(BJ)": -0.21, "r²SCAN-D4": -0.12, "B2GP-PLYP-D3(BJ)": -0.39, "CCSD(T)": -0.59}, {"member": "e⁻ + Cr(PF3)2 → Cr(PF3)⁻ + PF3", "note": "In the reference determinant of B2GP-PLYP-D3(BJ), Cr(PF3)2 is a mixture of spins (⟨S²⟩ is 6.56, against 6.00 for a pure quintet), which makes B2GP-PLYP-D3(BJ) less sure.", "ωB97M-V": -0.5, "PBE0-D3(BJ)": -0.31, "r²SCAN-D4": -0.17, "B2GP-PLYP-D3(BJ)": -0.4}, {"member": "e⁻ + Cr(PF3)3 → Cr(PF3)2⁻ + PF3", "note": "The methods disagree on the spin of Cr(PF3)3: the singlet is lower in B2GP-PLYP-D3(BJ), by up to 0.83 eV. The relaxed Cr(PF3)3 is taken as the quintet in every method.", "ωB97M-V": -0.38, "PBE0-D3(BJ)": -0.33, "r²SCAN-D4": -0.32, "B2GP-PLYP-D3(BJ)": -0.2}], "agreement": {"margin": 0.05, "all methods": {"on_each_member's_sign": {"agree": 3, "disagree": 0}, "on_each_pair's_order": {"agree": 0, "disagree": 3}}, "PBE0-D3(BJ) against ωB97M-V": {"on_each_member's_sign": {"agree": 3, "disagree": 0}, "on_each_pair's_order": {"agree": 0, "disagree": 2, "too_close_to_tell": 1}, "mean_difference": 0.203, "mean_absolute_difference_as_percent_of_the_mean_size": 41.8, "mean_absolute_difference_in_changes_between_members_as_percent_of_their_mean_size": 160.0}, "r²SCAN-D4 against ωB97M-V": {"on_each_member's_sign": {"agree": 3, "disagree": 0}, "on_each_pair's_order": {"agree": 0, "disagree": 2, "too_close_to_tell": 1}, "mean_difference": 0.283, "mean_absolute_difference_as_percent_of_the_mean_size": 58.2, "mean_absolute_difference_in_changes_between_members_as_percent_of_their_mean_size": 200.0}, "B2GP-PLYP-D3(BJ) against ωB97M-V": {"on_each_member's_sign": {"agree": 3, "disagree": 0}, "on_each_pair's_order": {"agree": 2, "disagree": 0, "too_close_to_tell": 1}, "mean_difference": 0.157, "mean_absolute_difference_as_percent_of_the_mean_size": 32.2, "mean_absolute_difference_in_changes_between_members_as_percent_of_their_mean_size": 45.0}}}]}